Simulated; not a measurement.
{"formula": "Cu3(OH)2F4", "space_group": "P2_1/c", "property": "a calculation that gave no result", "of": {"calculation": "magnetocrystalline anisotropy", "settings": {"functional": "r2SCAN", "self-consistent": false}}, "method": {"name": "magnetocrystalline anisotropy, for the crystal as relaxed in r²SCAN+U (U = 3 eV on Cu)", "program": "dft"}, "notes": ["The remaining notes are on the crystal's structure and ground state.", "In our tests on five chlorides and bromides, the gap in r²SCAN with a U was up to 1.5 eV too narrow. We have tested no fluoride, whose gap may be several eV too narrow.", "r²SCAN+U can choose the wrong magnetic order, or give one to a crystal that really has none."], "caution": "The crystal's structure or ground state is in some doubt; see the notes after the results.", "structure": {"cell": {"a": 5.489, "b": 4.775, "c": 9.849, "beta": 121.38}, "sites": [["Cu", "2a", 0, 0, 0], ["Cu", "4e", 0.335, 0.0423, 0.8245], ["O", "4e", 0.3327, 0.1736, 0.0143], ["H", "4e", 0.3335, 0.1291, 0.5427], ["F", "4e", 0.0378, 0.208, 0.1801], ["F", "4e", 0.3254, 0.6472, 0.1505]], "relaxed_in": "r²SCAN+U (U = 3 eV on Cu)", "starting_structure": "a measured one from the Crystallography Open Database"}, "ground_state": {"method": "r²SCAN+U", "program": "dft", "energy_above_hull_meV_per_atom": 0, "magnetic_order": "antiferromagnetic", "kind_of_order_is_decided_in_this_method": false}, "notes_on_the_results": {"notes": ["The anisotropy is not settled, since second variation couldn't be solved, and self-consistent runs alone aren't made for an order of so low a symmetry. The finest k-mesh has 48 points, with a smearing of 0.05 eV.", "The remaining notes are on the crystal's structure and ground state.", "The magnetic order is undecided, since the lowest states are too close to rank with confidence.", "The gap depends on the order: in r²SCAN+U and on the same k-points, another state, with a net moment of 1.0 μB per formula unit, has a gap that is 0.09 eV wider."]}, "run_times": {"this_calculation": ["r²SCAN single point with force-theorem magnetic anisotropy, stopped by an error (22 atoms, 48 k-points, spin-polarised): 38 s on 16 vCPUs (AMD EPYC).", "r²SCAN single point (22 atoms, 48 k-points, spin-polarised): 24 s on 16 vCPUs (AMD EPYC).", "pymatgen, Ewald sums of magnetic dipoles: 1 s on 4 vCPUs (AMD EPYC).", "Together these used 17 vCPU-minutes."]}}